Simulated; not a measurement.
{"formula": "SrIrSn3", "space_group": "I4mm", "property": "Mössbauer parameters", "of": {"nucleus": "193Ir"}, "method": {"name": "r²SCAN", "program": "dft", "known_error": "These runs use's own PAW data, which differ from the ground state's."}, "notes": ["Spin–orbit coupling is left out, which can move the gradients at and beside Ir and Sn. In our tests it moved some heavy elements' by next to nothing, and Bi's in Bi₂Se₃ by over half."], "structure": {"cell": {"a": 4.827, "c": 11.069}, "sites": [["Sr", "2a", 0, 0, 0], ["Ir", "2a", 0, 0, 0.3461], ["Sn", "2a", 0, 0, 0.5761], ["Sn", "4b", 0, 0.5, 0.2499]], "relaxed_in": "r²SCAN", "starting_structure": "a calculated one from the Open Quantum Materials Database"}, "values": {"sites": {"Ir": {"isomer_shift_mm_per_s": -0.34, "quadrupole_splitting_mm_per_s": -0.02}}}, "ground_state": {"method": "r²SCAN", "program": "dft", "energy_above_hull_meV_per_atom": 8, "magnetic_order": "none"}, "notes_on_the_results": {"notes": ["The parameters are for atoms at rest. Velocities are for the γ ray of 73 keV. The splitting has the sign of eQVzz, for the ground level's tabulated quadrupole moment Q of +751 mb (Stone, IAEA, INDC(NDS)-0833, 2021).", "At Ir, a coarser mesh of k-points changes the quadrupole splitting by 0.02 mm/s.", "So its gradient, in 10²¹ V/m², isn't given as a value: Vzz = −0.162 along c (towards a neighbouring Sn) and η = 0.", "By Löwdin's projections in the DFT code, Ir's d orbitals hold 8.24 electrons, and dxy + dx²−y² − (dxz + dyz)/2 − dz² is −0.06, with z along the axis of Vzz. These counts move charge from anions to cations, so they compare only between sites with like neighbours, and to about 0.03 electron. A positive imbalance makes Vzz more positive, but uneven p orbitals, which aren't counted, often outweigh it.", "The isomer shift is against Ir metal, from the density at the nucleus by a straight line that is fitted to the measured shifts of 7 sites. So few sites make the known error itself unsure, and five of them are complex ions, which we calculated in salts of our own choice."]}, "run_times": {"this_property": ["r²SCAN single point with electric field gradients (5 atoms, 3,200 k-points): 2.5 min on 4 vCPUs (Intel Xeon).", "r²SCAN single point with electric field gradients on a coarser k-mesh as a check (5 atoms, 1,600 k-points): 32 s on 4 vCPUs (Intel Xeon).", "r²SCAN single point (5 atoms, 800 k-points): 21 s on 4 vCPUs (AMD EPYC).", "Together these used 14 vCPU-minutes."]}}